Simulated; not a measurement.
{"formula": "CaAg", "space_group": "Pnma", "property": "relaxed structure and formation energy", "method": {"name": "r²SCAN", "program": "dft", "known_error": "On alloys and other crystals with few anions or none in our tests, it missed measured formation enthalpies by 0.05 eV per atom and volumes by 1.5% on average. Its competing phases and elements may have used any of our builds. Put on one zero, their energies agreed within 0.13 meV per atom in nine of ten, but about one magnetic run in fifty ended in another state."}, "notes": ["A learned potential took the relaxation's first steps, and DFT finished it. No distortion of lower symmetry was looked for, except any that an order of spins or orbitals brings, so the crystal may be unstable against one.", "The hull is built from a list of measured and predicted phases of these elements, in the same method. Most of those were relaxed by a learned potential and then loosely by DFT, which in a few left the potential's cell as it was.", "In our tests the cohesive energies of 22 transition metals missed by 0.4 eV per atom on average, and a compound carries its elements' errors in proportion.", "The states at the Fermi level are averaged over about 0.1 eV.", "The formation energy is relative to fcc Ca and fcc Ag."], "values": {"formation_energy_eV_per_atom": -0.307, "energy_above_hull_meV_per_atom": 0, "cohesive_energy_eV_per_atom": 2.78, "band_gap_eV": 0.0, "states_at_fermi_level_per_eV_per_atom": 0.53, "unenhanced_sommerfeld_coefficient_mJ_per_K2_per_mol_of_atoms": 1.25, "density_g_per_cm3": 4.59, "volume_Å3_per_atom": 26.74, "magnetic_order": "none", "dimensions_of_bonding": 3, "is_polar": false, "nearest_neighbours_Å": {"Ag–Ag": 2.85, "Ca–Ag": 3.16}, "neighbours": {"Ca": "7 Ag at 3.16 to 3.22 Å and 6 Ca (2 at 3.94 and 4 at 3.95 Å)", "Ag": "2 Ag at 2.85 Å (109° apart) and 7 Ca at 3.16 to 3.22 Å"}, "lowest_mixture_of_other_formulas": [{"formula": "Ca5Ag4", "space_group": "P2_1/c", "share_of_atoms": 0.75, "formation_energy_eV_per_atom": -0.273, "structure_is_by_analogy": true}, {"formula": "CaAg2", "space_group": "Imma", "share_of_atoms": 0.25, "formation_energy_eV_per_atom": -0.28, "structure_is_from": "the Materials Project"}], "energy_above_that_mixture_meV_per_atom": -32}, "measured": ["Measured on CaAg (Cmcm): formation enthalpy -56 kJ/mol (by solution calorimetry).", "Measured on CaAg (alpha-TlI type, Cmcm): formation enthalpy -56 kJ/mol (solution calorimetry).", "Measured on CaAg (Cmcm): volume 27.22 Å³/atom (diffraction).", "Measured on CaAg (Cmcm): volume 27.05 Å³/atom (diffraction)."], "structure": {"cell": {"a": 7.678, "b": 4.636, "c": 6.01}, "sites": [["Ca", "4c", 0.1795, 0.25, 0.1333], ["Ag", "4c", 0.0354, 0.25, 0.6301]], "relaxed_in": "r²SCAN", "before_relaxation": {"source": "a calculated one from the Alexandria database", "space_group": "Pnma", "cell": {"a": 7.679, "b": 4.671, "c": 6.062}, "sites": [["Ca", "4c", 0.1794, 0.25, 0.1346], ["Ag", "4c", 0.037, 0.25, 0.6349]]}}, "notes_on_the_results": {"notes": ["Another structure of this formula, a measured one (COD 1509163) in space group Cmcm, lies 2 meV per atom above the crystal, which counts as a tie, and has nearly the same volume.", "The relaxed crystal is itself among the listed phases, one built by analogy with a form of EuAg.", "No lower state came from starting with parallel or opposed spins."]}, "run_times": {"relaxation_and_ground_state": ["The learned potential PET-MAD, first guess at the structure, which DFT may not use (8 atoms): 10 s on 4 vCPUs (AMD EPYC).", "r²SCAN single point, 10 runs (8 atoms): from 12 s (160 k-points, light settings) to 28 s (160 k-points, spin-polarised, light settings) on 4 vCPUs (AMD EPYC), summing to 3.1 min.", "r²SCAN single point, 2 runs (16 atoms, spin-polarised, light settings): 14 s (80 k-points) and 16 s (105 k-points) on 16 vCPUs (AMD EPYC).", "r²SCAN relaxation, 2 runs (8 atoms, 4 steps): 8 s (180 k-points) and 11 s (420 k-points) on 16 vCPUs (AMD EPYC).", "r²SCAN single point with band energies (8 atoms, 224 k-points, bands at 180 k-points): 8 s on 16 vCPUs (AMD EPYC).", "Together these used 28 vCPU-minutes."]}}